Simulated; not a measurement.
{"formula": "LaZn2PN4", "space_group": "I-42m", "property": "Seebeck coefficient against doping and temperature", "of": {"carriers": "holes"}, "method": {"name": "Boltzmann equation at a constant relaxation time, on HSE06's bands with spin–orbit coupling, as our own script fitted them to its levels and r²SCAN's", "program": "The DFT code and BoltzTraP2 26.3.1", "known_error": "In our only tests with gaps over 1 eV in r²SCAN, on three oxides and TiCoSb, whose gaps reach 2.2 eV, it fell short of all 14 measured coefficients, typically by a third."}, "notes": ["BoltzTraP2 interpolated the bands from 236 k-points that symmetry leaves distinct, and misses further points near the edges by about 1 meV.", "Each mass is that of one parabolic band with as many holes and the same conductivity or Seebeck coefficient.", "The values without an axis are for grains of all orientations side by side.", "While one sign of carrier conducts, the coefficient depends on how the relaxation time changes with energy, and not on its length. The second set of values has scattering in proportion to the density of states, which in doped crystals missed measurements by more, nearly always falling short, and sometimes had the wrong sign.", "Doping only moves the Fermi level in the static crystal's bands, which is crude at 10²¹ per cm³. Phonon drag and polarons are left out, and whether the crystal can be so doped or so heated isn't calculated.", "The remaining notes are on the crystal's structure and ground state.", "The gap in r²SCAN is typically 20 to 30% too narrow, by our tests."], "caution": "Some of these results are doubtful; see the notes after them.", "structure": {"cell": {"a": 5.23, "c": 6.98}, "sites": [["La", "2a", 0, 0, 0], ["Zn", "4d", 0, 0.5, 0.25], ["P", "2b", 0, 0, 0.5], ["N", "8i", 0.1849, 0.1849, 0.3655]], "relaxed_in": "r²SCAN", "starting_structure": "a calculated one from the Alexandria database"}, "values": {"net_doping_per_cm3": [1e+18, 1e+19, 1e+20, 1e+21], "seebeck_coefficient_microvolt_per_K": {"300 K": [531, 335, 166, 105], "600 K": [696, 499, 312, 168], "900 K": [778, 580, 385, 205]}, "seebeck_coefficient_with_scattering_by_density_of_states_microvolt_per_K": {"300 K": [468, 271, 91, 1], "600 K": [569, 371, 181, 44], "900 K": [649, 451, 257, 95]}, "seebeck_coefficient_by_axis_microvolt_per_K": {"a": {"300 K": [530, 334, 164, 102], "600 K": [692, 494, 308, 164], "900 K": [774, 576, 381, 202]}, "c": {"300 K": [532, 336, 169, 111], "600 K": [704, 507, 320, 174], "900 K": [785, 587, 392, 210]}}, "conductivity_over_relaxation_time_1e18_per_ohm_m_s": {"300 K": [0.035, 0.35, 3.3, 27], "600 K": [0.029, 0.29, 2.8, 24], "900 K": [0.023, 0.23, 2.3, 21]}, "conductivity_over_relaxation_time_by_axis_1e18_per_ohm_m_s": {"a": {"300 K": [0.034, 0.34, 3.2, 26], "600 K": [0.028, 0.28, 2.7, 23], "900 K": [0.022, 0.22, 2.2, 19]}, "c": {"300 K": [0.036, 0.36, 3.4, 30], "600 K": [0.031, 0.31, 3.0, 27], "900 K": [0.026, 0.26, 2.6, 24]}}, "fermi_level_below_the_valence_band_top_eV": {"300 K": [-0.1, -0.03, 0.04, 0.17], "600 K": [-0.26, -0.14, -0.02, 0.14], "900 K": [-0.47, -0.29, -0.11, 0.09]}, "conductivity_mass_in_electron_masses": {"300 K": [0.81, 0.82, 0.86, 1.0], "600 K": [0.98, 0.99, 1.0, 1.2], "900 K": [1.2, 1.2, 1.2, 1.4]}, "seebeck_mass_in_electron_masses": {"300 K": [1.3, 1.3, 1.5, 3.8], "600 K": [2.4, 2.4, 2.6, 3.6], "900 K": [3.0, 3.0, 3.1, 3.4]}, "highest_power_factor_over_relaxation_time_1e10_W_per_m_K2_s": {"300 K": 30, "600 K": 68, "900 K": 88}, "doping_at_that_power_factor_per_cm3": {"300 K": 1e+21, "600 K": 1e+21, "900 K": 1e+21}, "seebeck_coefficient_at_that_power_factor_microvolt_per_K": {"300 K": 105, "600 K": 168, "900 K": 205}, "gap_of_these_bands_eV": 3.21}, "ground_state": {"method": "r²SCAN", "program": "dft", "energy_above_hull_meV_per_atom": 0, "magnetic_order": "none"}, "notes_on_the_results": {"notes": ["The bands are r²SCAN's, corrected by a fit to HSE06's own levels at 55 k-points. Near the edges the fit misses a point that is left out of it by about 4 meV, on average.", "The bands have a gap of 3.21 eV, against a gap of 2.28 eV in r²SCAN with spin–orbit coupling. HSE06 places f bands only roughly, so these results would be unreliable if the narrow f bands of La lay near a band edge, which this calculation doesn't tell.", "Within 0.3 eV of their top, the valence bands have maxima at the zone-boundary point k = (0.5, 0.5, 0) (2 valleys), at a point near k = (0.11, 0.11, 1) (4 valleys, 0.14 eV lower) and at the zone-boundary point k = (0.5, 0, 0.5) (4 valleys, 0.14 eV lower). Here k is in the reciprocal axes of the conventional cell. Valleys with a barrier of under 15 meV between them count as one.", "The highest power factor is sought among the dopings of 10¹⁷ to 10²¹ per cm³ that give the coefficient the carriers' own sign, and leave the Fermi level within 0.5 eV of the gap. At 300, 600 and 900 K it is still rising at one of those limits."]}, "run_times": {"this_property": ["r²SCAN+SOC single point with band energies, 3 runs (8 atoms, 5×5×5 k-mesh): from 8 s (bands at 46 k-points) to 20 s (bands at 172 k-points) on 16 vCPUs (AMD EPYC), summing to 38 s.", "r²SCAN+SOC single point with band energies, 3 runs (8 atoms, 5×5×5 k-mesh): from 13 s (bands at 12 k-points) to 25 s (bands at 10 k-points) on 4 vCPUs, summing to 60 s.", "Gaussian-process model of a hybrid's correction to the bands, 3 runs: 1 to 2 s each on 4 vCPUs (Intel Xeon), summing to 5 s.", "HSE06+SOC single point with band energies, 2 runs (8 atoms, 75 k-points, light settings): 50 s (bands at 24 k-points) and 55 s (bands at 19 k-points) on 16 vCPUs (AMD EPYC).", "BoltzTraP2, band interpolation and Boltzmann transport (8 atoms, 8 bands, 236 irreducible k-points): 9 s on 4 vCPUs (Intel Xeon).", "BoltzTraP2, band interpolation and search for valleys (8 atoms, 8 bands, 236 irreducible k-points): 3 s on 4 vCPUs (Intel Xeon).", "Together these used 43 vCPU-minutes."]}}